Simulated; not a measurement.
{"formula": "YPdCu", "space_group": "Cmcm", "property": "optical response and colour of a metal", "method": {"name": "r²SCAN", "program": "dft", "known_error": "In our tests on 21 metals, its reflectance near 633 nm missed the measured one by 4 percentage points in the median, but by 19 to 28 in copper, TiN and AuAl₂, and in an earlier test by 38 in VN."}, "notes": ["The spectrum is that of independent particles, without local fields or spin–orbit coupling. The free electrons' damping isn't calculated, but taken as 0.1 eV. The transitions between bands are smeared by 0.1 eV, and their lifetimes, which would smooth peaks and dips, are left out.", "A reflectance is a flat surface's at normal incidence, and the colour is that of its mirror reflection in daylight. They and ε are means over polarisations. The film is free-standing and has that mean ε, and the sunlight is AM1.5G. The sphere is far smaller than the wavelength, and a value for a range is a mean over photon energy.", "r²SCAN puts the filled d bands of Cu too high, so any transitions from them begin too low, in a true metal by some tenths of an eV.", "The lowest plasmon is taken as the first energy at which ε₁ rises through zero with an ε₂ under 2, or under 5 if that zero is sharp. The strongest peak of energy loss can lie far higher. Over 8 eV ε₁ often grazes zero, so the plasmon can be many eV wide, and another zero could have counted. Its energy hasn't been tested against measurement."], "values": {"unscreened_plasma_energy_of_free_electrons_eV": 4.08, "least_unscreened_plasma_energy_over_polarisations_eV": 3.2, "polarisation_of_plasmon_and_onset": "along a", "lowest_plasmon_eV": 9.26, "interband_onset_eV": null, "reflectance_percent": {"450 nm": 47, "550 nm": 48, "633 nm": 56, "650 nm": 57}, "permittivity_at_633_nm": {"ε1": -5.1, "ε2": 13}, "interband_ε2": {"0.5 eV": 85, "0.75 eV": 49, "1 eV": 32, "1.25 eV": 22, "1.5 eV": 17, "2 eV": 12, "3 eV": 11, "5 eV": 6.2}, "plasmonic_quality_−ε1/ε2_at_633_nm": 0.4, "colour_CIELAB": {"L*": 76, "a*": 5, "b*": 3, "C*": 6}, "sunlight_absorbed_by_an_opaque_piece_percent": 39, "daylight_through_a_10_nm_film_percent": 36, "width_of_hyperbolic_range_eV": 0.0, "absorption_of_a_small_sphere_in_water_um2_per_um3": {"400 to 700 nm": 21, "700 to 1350 nm": 5.8}, "mean_interband_ε2_from_800_to_2500_nm": 37}, "structure": {"cell": {"a": 4.213, "b": 9.686, "c": 5.475}, "sites": [["Y", "4c", 0, 0.2971, 0.25], ["Pd", "4c", 0, 0.5915, 0.25], ["Cu", "4a", 0, 0, 0]], "relaxed_in": "r²SCAN", "starting_structure": "a calculated one from the Alexandria database"}, "ground_state": {"method": "r²SCAN", "program": "dft", "energy_above_hull_meV_per_atom": 48, "magnetic_order": "none"}, "notes_on_the_results": {"notes": ["The free electrons' plasma energy is 4.08 eV (4.7 along a, 3.2 along b and 4.2 along c). The plasmon is given for light polarised along a, where the crystal conducts best. That polarisation's ε₁ first rises through zero at 6.51 eV, but with an ε₂ of 4.0 that is too damped to count as a plasmon. With such a loss a zero counts only if its width is under a fifth of its energy, and this one's width is more than that energy. The lowest zero that is sharp, or has little loss, is the plasmon at 9.26 eV.", "For light polarised along a, the ε₂ of the transitions between bands is already over 1 at 0.3 eV, the lowest energy that is looked at, so no onset is given. A clear window, in which it stays under 1 just above the plasmon, is looked for only where the plasmon lies under 5 eV.", "At 633 nm, by axis, ε is −7.3 + 11i along a, −2.6 + 11i along b and −5.4 + 17i along c. Depending on the polarisation, it reflects 61% along a, 49% along b and 58% along c, a contrast of 12 points.", "The absorption of a small sphere of it in water has no strong, clear peak between 0.5 and 5 eV, but rises to 74 μm² per μm³ by 5 eV. The sphere's plasmon needs ε₁ near −3.5 and a small ε₂.", "From 2.16 eV to 3.85 eV, ε₁ is negative for one polarisation and positive for another, and that is the widest of several such stretches. But to count as hyperbolic it has to be larger in size than ε₂ in both, and no such range is 0.05 eV wide. Within that stretch it comes nearest at 2.76 eV, where ε is −2.3 + 8.1i along a, 6.2 + 11i along b and −5.8 + 12i along c."]}, "run_times": {"this_property": ["r²SCAN single point with independent-particle optics (6 atoms, 480 k-points, 240-point k-mesh for the optics, 104 bands, k·p interpolation between the k-points): 87 s on 4 vCPUs (AMD EPYC)."]}}